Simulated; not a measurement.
{"formula": "C10H10N4OS", "space_group": "P-1", "property": "band gap", "method": {"name": "HSE06, without phonons or spin–orbit coupling, but for the values that name the coupling", "program": "dft", "known_error": ""}, "notes": ["HSE06's band edges were sought on its k-mesh, at points where the ground state's bands lie at or near their edges, and where its own levels pointed to a narrower gap. So a place that symmetry doesn't fix is usually taken from those bands, and is only rough.", "Coordinates of k are in the reciprocal axes of the conventional cell."], "structure": {"cell": {"a": 5.702, "b": 7.647, "c": 12.485, "alpha": 81.31, "beta": 76.36, "gamma": 73.68}, "sites": [["C", "2i", 0.0009, 0.3227, 0.1519], ["C", "2i", 0.0424, 0.6083, 0.7452], ["C", "2i", 0.1437, 0.332, 0.3177], ["C", "2i", 0.17, 0.7666, 0.2122], ["C", "2i", 0.206, 0.7106, 0.1006], ["C", "2i", 0.2221, 0.1989, 0.113], ["C", "2i", 0.2551, 0.801, 0.3729], ["C", "2i", 0.2711, 0.4768, 0.7028], ["C", "2i", 0.3674, 0.2098, 0.279], ["C", "2i", 0.4069, 0.141, 0.1768], ["H", "2i", 0.0239, 0.7342, 0.0797], ["H", "2i", 0.1044, 0.0208, 0.5831], ["H", "2i", 0.1121, 0.383, 0.3979], ["H", "2i", 0.1439, 0.6319, 0.8964], ["H", "2i", 0.2566, 0.1426, 0.0344], ["H", "2i", 0.3046, 0.5665, 0.0972], ["H", "2i", 0.2709, 0.0207, 0.8088], ["H", "2i", 0.3038, 0.4455, 0.6176], ["H", "2i", 0.3159, 0.7909, 0.0401], ["H", "2i", 0.5114, 0.1646, 0.3275], ["O", "2i", 0.3821, 0.9824, 0.8632], ["N", "2i", 0.022, 0.8925, 0.3621], ["N", "2i", 0.0315, 0.1259, 0.7355], ["N", "2i", 0.3502, 0.7151, 0.2753], ["N", "2i", 0.4274, 0.4026, 0.7663], ["S", "2i", 0.3905, 0.8048, 0.4777]], "relaxed_in": "r²SCAN+rVV10", "starting_structure": "a measured one from the Crystallography Open Database"}, "values": {"band_gap_eV": 3.11, "gap_type": "indirect", "valence_top_at": "Γ", "conduction_bottom_at": "near k = (−0.41, 0.17, 0.14)", "least_direct_gap_eV": 3.32, "least_direct_gap_at": "near k = (−0.35, 0.23, 0.21)", "band_gap_with_spin_orbit_eV": 3.11}, "ground_state": {"method": "r²SCAN+rVV10", "program": "dft", "energy_above_hull_meV_per_atom": 248, "band_gap_eV": 2.37, "magnetic_order": "none"}, "notes_on_the_results": {"notes": ["Spin–orbit coupling doesn't change the gap in r²SCAN on this structure, and so is taken not to change HSE06's."]}, "run_times": {"this_property": ["HSE06 single point with band energies (52 atoms, 24 k-points, bands at 6 k-points): 30 s on 32 vCPUs (AMD EPYC).", "r²SCAN single point, 2 runs (52 atoms): 9 s (24 k-points) and 18 s (100 k-points) on 16 vCPUs (AMD EPYC).", "r²SCAN single point with band energies, 2 runs (52 atoms, 24 k-points): 10 s (bands at 23 k-points) and 26 s (bands at 110 k-points) on 16 vCPUs (AMD EPYC).", "r²SCAN+SOC single point with band energies (52 atoms, 24 k-points, with a search for the band edges over many further k-points): 29 s on 16 vCPUs (AMD EPYC).", "Together these used 41 vCPU-minutes.", "Of these, the runs added for a study of the band edges with spin–orbit coupling (methods run: r²SCAN, r²SCAN+SOC) used 25 vCPU-minutes.", "A calculation may also rest on runs that weren't added for it."]}}